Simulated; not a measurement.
{"formula": "TlAg2AsCl6", "space_group": "R3", "property": "refractive index and optical absorption", "method": {"name": "r²SCAN+rVV10 by independent particles, moved to HSE06's gap, without excitons, local fields, phonons or spin–orbit coupling", "program": "dft", "known_error": "In our tests on 54 crystals with direct gaps over 1.2 eV, it missed the refractive index measured below the gap by 3% on average, while Abbe numbers were about a quarter too high, and absorption near the edge was often only half the measured."}, "notes": ["If p, d or f levels of Tl form a band edge, spin–orbit coupling mixes them, which can brighten a weak or forbidden transition, though not one that parity forbids.", "The onsets share the error of HSE06's gap. In our tests on 80 compounds of Cu or Ag, HSE06 missed the measured gap by 0.35 eV on average, and was usually too narrow.", "In our tests on five halides of Tl or Pb, HSE06's gap with the coupling was 0.4 to 1.0 eV narrower than the measured one.", "The remaining notes are on the crystal's structure and ground state.", "r²SCAN+rVV10 puts Cu's and Ag's filled d levels too high, so such a compound's gap is typically 1 to 2 eV too narrow, and can close."], "caution": "Some of these results are doubtful; see the notes after them.", "structure": {"cell": {"a": 6.896, "c": 18.81}, "sites": [["Tl", "3a", 0, 0, 0], ["Ag", "3a", 0, 0, 0.1803], ["Ag", "3a", 0, 0, 0.7216], ["As", "3a", 0, 0, 0.528], ["Cl", "9b", 0.0059, 0.3159, 0.449], ["Cl", "9b", 0.0956, 0.7401, 0.2717]], "relaxed_in": "r²SCAN+rVV10", "starting_structure": "a calculated one from the Alexandria database"}, "values": {"refractive_index_at_long_wavelengths": 2.11, "electronic_permittivity": 4.44, "refractive_index_at_589_nm": 2.2, "refractive_index_at_589_nm_by_polarisation": {"across c": 2.2, "along c": 2.19}, "birefringence_at_long_wavelengths": 0.006, "birefringence_at_589_nm": 0.009, "abbe_number": 17, "onset_of_direct_absorption_at_1_per_μm_eV": 3.8, "onset_above_band_gap_eV": 0.12, "onset_of_direct_absorption_at_10_per_μm_eV": 4.14, "direct_absorption_at_589_nm_per_μm": 0, "efficiency_of_an_ideal_solar_cell_0.5_μm_thick_by_direct_absorption_percent": 0.3}, "ground_state": {"method": "r²SCAN+rVV10", "program": "dft", "energy_above_hull_meV_per_atom": 69, "magnetic_order": "none"}, "notes_on_the_results": {"notes": ["Every transition is moved up by 1.01 eV, which makes the least direct gap 3.76 eV, as in HSE06. The band gap in HSE06 is 3.68 eV, and without phonons nothing is absorbed between the two.", "The transition across r²SCAN+rVV10's least direct gap, at Γ, is weak: its Kane energy 2|p|²/m is 0.52 eV, as a mean over polarisations (0.79 across c and 0.00 along c). That is summed over the 2 transitions within about 0.03 eV of the lowest. The first transition at that point whose mean Kane energy is 1 eV or more lies 0.40 eV higher.", "The polarisations' onsets lie close together: their spread, from where one reaches 1 per μm to where all do, is 0.07 eV.", "Up to 11 eV, the mean ε₂, smoothed by 0.1 eV, has peaks of 5.0 at 4.8 eV, 6.1 at 7.2 eV and 3.8 at 9.3 eV.", "Spin–orbit coupling, which is left out, narrows the least direct gap by 0.12 eV, and may move the onsets by as much.", "The remaining notes are on the crystal's structure and ground state.", "The crystal's relaxation began in space group P1 with 10 atoms in the primitive cell, and ended within 0.03 Å of the higher symmetry of space group R3."]}, "run_times": {"this_property": ["HSE06 single point with band energies (10 atoms, 48 k-points, bands at 7 k-points): 49 s on 16 vCPUs (Intel Xeon).", "r²SCAN+rVV10 single point with independent-particle optics (10 atoms, 4×4×4 k-mesh, 102 bands, k·p interpolation between the k-points): 1.7 min on 4 vCPUs (Intel Xeon).", "r²SCAN+rVV10 single point with independent-particle optics (10 atoms, 4×4×4 k-mesh, 1 k-point for the optics, 21 empty bands): 82 s on 4 vCPUs (Intel Xeon).", "Together these used 25 vCPU-minutes."]}}